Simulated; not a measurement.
{"formula": "Cu2ZnGeTe3S", "space_group": "Cm", "property": "point defect", "of": {"defect": "F on S's site"}, "method": {"name": "r²SCAN+rVV10 supercell at one k-point, searched from several starting structures in PBEsol, corrected for its size, and set against HSE06's band edges", "program": "VASP 6.6.1, with our DFT code for the band edges and the permittivity, and pydefect 0.10.1 for the correction", "known_error": "Twenty donors' levels were 0.15 eV from measured ones on average, but the seven deeper than 0.1 eV were 0.4 off and the worst 1.4; formation energies were 0.5 eV off for Schottky and Frenkel pairs, nearly all in halides, and a like calculation of neutral oxygen vacancies was 0.8 eV off; those tests had no host whose gap r²SCAN closes."}, "notes": ["Charges from +1 to −1 were calculated, in a supercell of 48 atoms whose images lie 10.9 Å apart. There, at one mean-value k-point, away from Γ, VASP relaxed ten defect structures with PBEsol, and then, with r²SCAN+rVV10, the best at each charge that the defect held. A relaxation stops, often at its first step in the second functional, once it is predicted to gain under 4 meV more in the first or 8 meV in the second, and that gain is counted. One that runs out of steps may have up to 50 meV left. The size correction (after Kumagai and Oba) uses a static permittivity of 10.8 to 11.8 by axis, from our DFT code's perturbation theory with r²SCAN. That functional gives this crystal next to no gap, so the permittivity is a rough one, from a coarse k-mesh that avoids the points of high symmetry, and with the response to a field in HSE06.", "The remaining notes are on the crystal's structure and ground state.", "r²SCAN+rVV10 puts Cu's and Ag's filled d levels too high, so such a compound's gap is typically 0.6 to 1.1 eV too narrow, and can close."], "caution": "Some of these results are doubtful; see the notes after them.", "values": {"host_band_gap_eV": 0.49, "stable_charges": null, "transition_levels": [{"charges": "0/-1", "above_valence_band_eV": null, "below_conduction_band_eV": null}], "formation_energy_with_fermi_level_at_valence_band_top_eV": {"0": null, "-1": 1.63}, "formation_energy_with_fermi_level_in_mid_gap_eV": null, "growth_for_these_energies": {"favours_the_defect": "most", "chemical_potentials_from_elements_at_0_K_eV": {"F": -3.46, "S": -1.02}, "in_equilibrium_with": ["the phases into which the crystal would decompose, in its place", "elemental Ge", "solid GeTe from Alexandria", "solid ZnS from the Materials Project", "solid ZnF₂ from the Materials Project", "solid ZnTe from the Materials Project"]}}, "structure": {"cell": {"a": 8.185, "b": 8.263, "c": 7.051, "beta": 124.96}, "sites": [["Cu", "4b", 0, 0.2235, 0], ["Zn", "2a", 0.4655, 0, 0.4591], ["Ge", "2a", 0.0059, 0, 0.4673], ["Te", "2a", 0.613, 0, 0.2034], ["Te", "4b", 0.1221, 0.2503, 0.7407], ["S", "2a", 0.112, 0, 0.2246]], "relaxed_in": "r²SCAN+rVV10", "starting_structure": "a calculated one from the Open Quantum Materials Database"}, "ground_state": {"method": "r²SCAN+rVV10", "program": "our DFT code", "energy_above_hull_meV_per_atom": 61, "magnetic_order": "none"}, "notes_on_the_results": {"notes": ["Aligned by the mean electrostatic potential, HSE06's valence-band top lies 0.41 eV below r²SCAN+rVV10's, and its conduction-band bottom 0.11 eV above r²SCAN+rVV10's, whose bands overlap by 0.03 eV with the supercell's settings. Since its bands meet or nearly do, r²SCAN+rVV10's edges needn't be the same states as HSE06's, so whatever rests on them is rough. Spin–orbit coupling is left out, and may narrow that gap by up to a few tenths of an eV. Unless it is said below, a deep level stays put while those edges move, so its depth changes by that edge's shift.", "At a charge of −1, it has 1 Zn at 1.99 Å and 2 Cu at 2.22 Å, where S had 2 Cu at 2.26 Å, 1 Ge at 2.32 Å and 1 Zn at 2.37 Å (of which 1 Ge is now 2.84 Å away), and lies 0.9 Å off the site.", "These energies put the crystal 61 meV per atom above its competing phases of other formulas, so it is taken as level with them, which narrows the chemical potentials' range or fixes them.", "By a count of its electrons it could be a donor, but no run at a positive charge gave a state that is counted. r²SCAN's valence band lies above HSE06's, and may cover a donor level. So any level near that band may be wrong, and a positive charge may be stable. The hole at a charge of 0 may then be deep, so that charge's energy and levels aren't settled. That charge may be the lowest in mid-gap, so the energy there isn't settled.", "These numbers aren't settled, and are only for information. The charges that came out stable are 0 and −1. With the Fermi level at the valence-band top, the formation energy came out at 1.58 eV at a charge of 0. Counted from the valence-band top, the runs put the level (0/−1) at 0.05 eV. In mid-gap the formation energy came out at 1.38 eV.", "F₂ is taken as no richer than at 1000 K and 1 bar, and all else is at 0 K. No growth is in equilibrium with so unstable a crystal. Its own atoms' chemical potentials are on average 0.06 eV higher than those that are used, and one element's may be many times that, which would shift the formation energies, but not the levels.", "With so narrow a gap in r²SCAN the bands are far from parabolic, so the band mass is rough, and so is a shallow level's depth. Only the nearest neighbours are listed, so longer bonds may be left out."]}, "run_times": {"this_property": ["Our DFT code, r²SCAN single point, 2 runs (8 atoms): 25 s (60 k-points) and 35 s (200 k-points) on 4 vCPUs (Intel Xeon).", "Our DFT code, r²SCAN single point with band energies, 4 runs (8 atoms): from 14 s (100 k-points, bands at 4 k-points) to 1.8 min (128 k-points, bands at 1,053 k-points) on 4 vCPUs (Intel Xeon), summing to 3.5 min.", "Our DFT code, HSE06 single point with band energies, 2 runs (8 atoms, 75 k-points): 76 s (bands at 5 k-points) and 1.9 min (bands at 3 k-points) on 16 vCPUs (AMD EPYC).", "Our DFT code, HSE06 single point (8 atoms, 75 k-points): 72 s on 16 vCPUs (AMD EPYC).", "Our DFT code, r²SCAN DFPT permittivity and Born charges with their ground state, stopped by an error (8 atoms, 45 k-points): 2.6 min on 16 vCPUs (AMD EPYC).", "Our DFT code, HSE06 DFPT permittivity and Born charges with their ground state (8 atoms, 45 k-points): 14 min on 16 vCPUs (AMD EPYC).", "Our DFT code, r²SCAN DFPT Γ-point phonons with their ground state (8 atoms, 45 k-points): 30 min on 4 vCPUs (AMD EPYC 9R45).", "pydefect, finite-size charge corrections, 9 runs: 2 s each on 4 vCPUs (AMD EPYC), summing to 18 s.", "Its runs, timed or not, include those on the perfect crystal, and any on an element, but not those behind its hull of competing phases."]}}